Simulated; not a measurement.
{"formula": "Pd2Au7", "space_group": "P-31m", "property": "Mössbauer parameters", "of": {"nucleus": "197Au"}, "method": {"name": "r²SCAN", "program": "dft", "known_error": "Those of linear gold(I) were 11 to 38% too small, and those of square-planar gold(III) up to 1.9 mm/s off, most of all where the measured one is near zero."}, "notes": ["Spin–orbit coupling is left out, which can move the gradients at and beside Au. In our tests it moved some heavy elements' by next to nothing, and Bi's in Bi₂Se₃ by over half."], "caution": "Some of these results are doubtful; see the notes after them.", "structure": {"cell": {"a": 5.002, "c": 7.023}, "sites": [["Pd", "2c", "1/3", "2/3", 0], ["Au", "1a", 0, 0, 0], ["Au", "6k", 0.3357, 0, 0.329]], "relaxed_in": "r²SCAN", "starting_structure": "a calculated one from the Alexandria database"}, "values": {"sites": {"Au1": {"isomer_shift_mm_per_s": null, "quadrupole_splitting_mm_per_s": 0.23, "Vzz_1e21_V_per_m2": 2.2, "asymmetry": 0, "Vzz_axis": "along c"}, "Au2": {"isomer_shift_mm_per_s": null, "quadrupole_splitting_mm_per_s": 0.14, "Vzz_1e21_V_per_m2": 1.26, "asymmetry": 0.39, "Vzz_axis": "at 84° to its shortest bond (to Pd)"}}}, "ground_state": {"method": "r²SCAN", "program": "dft", "energy_above_hull_meV_per_atom": 21, "magnetic_order": "none"}, "notes_on_the_results": {"notes": ["The parameters are for atoms at rest. Velocities are for the γ ray of 77.3 keV. The splitting has the sign of eQVzz, for the ground level's tabulated quadrupole moment Q of +547 mb (Stone, IAEA, INDC(NDS)-0833, 2021). A site's number counts its element's sites in the structure's order.", "At Au1 the isomer shift comes out as −0.11 mm/s.", "At Au2 the isomer shift comes out as −0.60 mm/s.", "At Au2, a coarser mesh of k-points changes the quadrupole splitting by 0.01 mm/s.", "By Löwdin's projections in the DFT code, Au1's d orbitals hold 9.75 electrons, and dxy + dx²−y² − (dxz + dyz)/2 − dz² is +0.01, with z along the axis of Vzz; Au2's d orbitals hold 9.77 electrons, and dxy + dx²−y² − (dxz + dyz)/2 − dz² is 0.00, with z along the axis of Vzz. These counts move charge from anions to cations, so they compare only between sites with like neighbours, and to about 0.03 electron. A positive imbalance makes Vzz more positive, but uneven p orbitals, which aren't counted, often outweigh it.", "The isomer shift is against a source in Pt, from the density at the nucleus by a straight line that is fitted to the measured shifts of 12 sites. It misses those by nearly a fifth of their range, so the shift isn't given as a value."]}, "run_times": {"this_property": ["r²SCAN single point with electric field gradients (9 atoms, 3,072 k-points): 99 s on 4 vCPUs (Intel Xeon).", "r²SCAN single point with electric field gradients on a coarser k-mesh as a check (9 atoms, 1,296 k-points): 28 s on 4 vCPUs (Intel Xeon).", "r²SCAN single point (9 atoms, 700 k-points): 30 s on 4 vCPUs (AMD EPYC).", "Together these used 10 vCPU-minutes."]}}